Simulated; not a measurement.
{"formula": "TlBa3RhO6", "space_group": "R-3c", "property": "refractive index and optical absorption", "method": {"name": "r²SCAN by independent particles, moved to HSE06's gap, without excitons, local fields, phonons or spin–orbit coupling", "program": "dft", "known_error": "In our tests on 54 crystals with direct gaps over 1.2 eV, it missed the refractive index measured below the gap by 3% on average, while Abbe numbers were about a quarter too high, and absorption near the edge was often only half the measured."}, "notes": ["If p, d or f levels of Tl form a band edge, spin–orbit coupling mixes them, which can brighten a weak or forbidden transition, though not one that parity forbids.", "The onsets share the error of HSE06's gap. In our tests on 13 compounds of Ru, Rh or Os without moments, to which it gave under 2.3 eV, HSE06's gap was always wider than the measured one, by 0.35 eV on average."], "caution": "Some of these results are doubtful; see the notes after them.", "structure": {"cell": {"a": 10.121, "c": 12.05}, "sites": [["Tl", "6a", 0, 0, 0.25], ["Ba", "18e", 0.3651, 0, 0.25], ["Rh", "6b", 0, 0, 0], ["O", "36f", 0.0166, 0.1665, 0.3916]], "relaxed_in": "r²SCAN", "starting_structure": "a guess, made by putting other elements into another crystal's structure, and relaxing or resizing it with learned potentials"}, "values": {"refractive_index_at_long_wavelengths": 2.3, "electronic_permittivity": 5.29, "refractive_index_at_589_nm": 2.48, "refractive_index_at_589_nm_by_polarisation": {"across c": 2.26, "along c": 2.87}, "birefringence_at_long_wavelengths": 0.388, "birefringence_at_589_nm": 0.616, "abbe_number": null, "onset_of_direct_absorption_at_1_per_μm_eV": 2.69, "onset_above_band_gap_eV": 0.69, "onset_of_direct_absorption_at_10_per_μm_eV": 2.82, "direct_absorption_at_589_nm_per_μm": 0, "efficiency_of_an_ideal_solar_cell_0.5_μm_thick_by_direct_absorption_percent": 7.5}, "ground_state": {"method": "r²SCAN", "program": "dft", "energy_above_hull_meV_per_atom": 0, "magnetic_order": "none"}, "notes_on_the_results": {"notes": ["Every transition is moved up by 1.04 eV, which makes the least direct gap 2.16 eV, as in HSE06. The band gap in HSE06 is 2.00 eV, and without phonons nothing is absorbed between the two.", "The transition across r²SCAN's least direct gap, at Γ, is forbidden or nearly so: its Kane energy 2|p|²/m is under 0.01 eV. The first transition at that point whose mean Kane energy is 1 eV or more lies 0.61 eV higher.", "Direct absorption that is under 1 per μm, but can still matter in a thick piece, begins at the least direct gap of 2.16 eV.", "The polarisations' onsets lie close together: their spread, from where one reaches 1 per μm to where all do, is 0.02 eV.", "Up to 9 eV, the mean ε₂, smoothed by 0.1 eV, has peaks of 5.6 at 3.2 eV, 3.1 at 4.8 eV, 5.7 at 5.5 eV and 9.6 at 6.9 eV.", "The mean index rises by 0.2442 from 656 to 486 nm, for an Abbe number of 6.1, which doesn't count, since the crystal absorbs at or near those wavelengths.", "Sunlight (AM1.5G) offers 14.6 mA/cm² above the band gap of 2.00 eV, of which a film 500 nm thick on a mirror, with no reflection at its front, absorbs 4.9 by direct transitions. With only the radiative loss of a perfect absorber with that gap, a film's efficiency would be 7.5%.", "Spin–orbit coupling, which is left out, narrows the least direct gap by 0.06 eV, and may move the onsets by as much. The absorption at 589 nm could then be much stronger.", "The remaining notes are on the crystal's structure and ground state.", "In our tests on compounds of Rh, Ir, Pd, Pt or Au with oxygen or a halogen, so narrow a gap in r²SCAN was typically 45 to 65% narrower than HSE06's, which may itself be too wide."]}, "run_times": {"this_property": ["HSE06 single point with band energies (22 atoms, 54 k-points, bands at 2 k-points): 29 s on 16 vCPUs (AMD EPYC).", "r²SCAN single point with independent-particle optics (22 atoms, 108 k-points, 209 bands, k·p interpolation between the k-points): 2.0 min on 4 vCPUs (Intel Xeon).", "r²SCAN single point with independent-particle optics (22 atoms, 108 k-points, 1 k-point for the optics, 70 empty bands): 41 s on 4 vCPUs (AMD EPYC).", "Together these used 19 vCPU-minutes."]}}